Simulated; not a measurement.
{"material": "Al0.67Sc0.33N with B on 16.7% of the cation sites, as a (0001) film at 0% biaxial strain", "series": ["Wurtzites with 8 B on cation sites, in a cell of 48 formula units, as a film at 0% strain: the host changes", "Al0.67Sc0.33N with n B on cation sites, in a cell of 48 formula units, as a film at 0% strain: the number n changes", "Al0.67Sc0.33N with 8 X on cation sites, in a cell of 48 formula units, as a film at 0% strain: the element X changes", "Al0.67Sc0.33N with 8 B on cation sites, in a cell of 48 formula units, as a film: the strain changes"], "method": "Plane-wave PAW DFT in our DFT code, with static nuclei, in a neutral periodic cell of 48 formula units, Al24Sc16B8N48. Structures were searched with the learned potential PET-MAD, which also proposed the steps, and relaxed on r²SCAN+rVV10's forces at the k-point (¼, ¼, ¼). Values in r²SCAN, PBEsol and LDA are each relaxed again in that functional, on its own lattice, and HSE06's are single points on the r²SCAN+rVV10 structures. Energies, gaps and charges are taken on four k-points that include Γ, after a search for lower electronic states, which also tries spin in the main method, and in the others if the gap is narrow. A gap is between the last filled and the first empty level there, a defect's included. The smooth cutoff is centred at 570 eV, or 510 eV in HSE06. The film is a bulk cell with no surfaces, whose plane is held at this strain from the same composition's stress-free wurtzite phase (positive is tensile). Its height is free. The cations are in one fixed quasi-random arrangement. Coordinations are Hoppe's effective ones, with their weighted bond lengths. The dopants' and vacancies' sites aren't searched again in the reversed state, so it can differ in energy. Uniform reversal is a climbing elastic band on which the columns of atoms along c are held in step. The atoms are otherwise free. A barrier is its top over the starting state. That top wasn't tested for a second unstable direction, so a lower way may lie beside it. The polarisation is half the charge that a reversal moves along c, by Berry phases. Those phases, and the images' and the reversed state's energies, are at (¼, ¼, ¼). The steepest slope is the field along c at which the band's own path would run downhill throughout. Nothing is relaxed in a field, so it only estimates the intrinsic coercive field. Real films switch by nuclei and moving walls, at lower fields. The free path holds no atoms, and its barrier depends on the cell's size. It was searched with PET-MAD, on which its way between the saddles rests. The other methods have only the saddle that is highest in the main one.", "known_errors": ["The checks against measurements give mean differences, for r²SCAN+rVV10 unless another method is named. Our marks were set beforehand. A value's is in brackets, and changes between compositions or stresses have to be within 50% of their size, with 80% going the right way.", "The polarisation, against the remanent one of AlScN, AlBN, AlYN, AlGdN, GaScN and ZnMgO films: 7% off on 15 values (mark 10%); the changes are 37% off; 6 of 6 go the right way. This met our marks.", "The steepest slope of a uniform reversal's energy against its polarisation, in stress-free cells, against alloy films' coercive fields: 4.0 times as large on 9 values (mark 50%). This missed our marks. In clamped AlScN it's 6 times. Films switch by nuclei and moving walls.", "That slope's relative changes, against those of coercive fields: the changes are 39% off; 12 of 14 go the right way. This met our marks.", "Barriers have no measured values. Other dopants weren't checked, nor the effects of vacancies.", "VASP's r²SCAN+rVV10 differs by 1% on 6 barriers (of 228 meV per formula unit on average).", "In undoped crystals, on 24 barriers (of 409 meV per formula unit on average), the differences from the RPA are 3% for r²SCAN+rVV10, 4% for r²SCAN, 8% for PBEsol, 4% for LDA and 2% for HSE06.", "The free path is searched twice, the second time harder, and the lower sound one is kept. ", "Our DFT code warns that the Berry phases' mesh is coarse, but 2×2×4 k-points changed 7 polarisations by 0.2% at most.", "Another quasi-random arrangement of the dopants changed 12 uniform barriers by 4% on average, and 19 meV per formula unit at most."], "starting_state": {"r²SCAN+rVV10": {"a_A": 3.218, "c_A": 4.843, "c_over_a": 1.505, "mean_u": 0.4084, "least_and_most_buckling_of_a_column_A": [-0.1, 0.75], "volume_per_cation_site_A3": 21.72, "by_element": {"Al": {"coordination": 4.0, "bond_A": 1.898, "bader_charge_e": 2.49}, "Sc": {"coordination": 4.1, "bond_A": 2.094, "bader_charge_e": 1.89}, "B": {"coordination": 3.1, "bond_A": 1.538, "bader_charge_e": 2.23}, "N": {"coordination": 2.8, "bond_A": 1.782, "bader_charge_e": -2.25}}, "mean_stress_in_the_plane_GPa": 0.0}, "gap_eV": {"r²SCAN+rVV10": 2.53, "HSE06": 3.39}}, "uniform_reversal": {"by the layered hexagonal structure": {"motion": "Each buckled layer flattens, and buckles the other way.", "barrier_meV_per_formula_unit": {"r²SCAN+rVV10": 230.0, "r²SCAN": 235.4, "PBEsol": 200.9, "LDA": 200.3, "HSE06": 233.2}, "polarisation_uC_per_cm2": {"r²SCAN+rVV10": 102.1, "r²SCAN": 103.0, "PBEsol": 99.0, "LDA": 99.0}, "reversed_state's_energy_meV_per_formula_unit": {"r²SCAN+rVV10": 31.0, "r²SCAN": 27.9, "PBEsol": 32.8, "LDA": 35.7}, "no_field": "In r²SCAN+rVV10, r²SCAN, PBEsol and LDA the band takes another way, or is too irregular for one.", "r²SCAN+rVV10": {"anions'_mean_travel_against_the_cations_A": 0.922, "effective_charge_of_an_anion_over_that_travel_e": -3.0, "images": {"charge_switched_uC_per_cm2": [0.0, 1.2, 2.5, 11.3, 35.8, 68.4, 101.2, 133.8, 163.0, 184.6, 195.2, 201.7, 204.2], "energy_meV_per_formula_unit": [0.0, 19.8, 32.2, 54.4, 121.4, 201.6, 229.7, 203.1, 137.1, 76.8, 45.0, 31.9, 31.0], "largest_force_left_eV_per_A": 0.04}}, "top": {"r²SCAN+rVV10": {"a_A": 3.218, "c_A": 4.6, "c_over_a": 1.43, "mean_u": 0.5028, "least_and_most_buckling_of_a_column_A": [-0.42, 0.32], "volume_per_cation_site_A3": 20.63, "by_element": {"Al": {"coordination": 3.6, "bond_A": 1.871, "bader_charge_e": 2.5}, "Sc": {"coordination": 4.3, "bond_A": 2.064, "bader_charge_e": 1.86}, "B": {"coordination": 2.7, "bond_A": 1.496, "bader_charge_e": 2.22}, "N": {"coordination": 2.6, "bond_A": 1.753, "bader_charge_e": -2.24}}, "mean_stress_in_the_plane_GPa": -12.1}, "gap_eV": {"r²SCAN+rVV10": 1.45, "HSE06": 2.24}}}}, "lowest_free_path_found": {"search": "PET-MAD relaxed 10 paths, towards 1 reversed state. The one that was kept, by its r²SCAN+rVV10 top, began as the route by the layered hexagonal structure, taken as a moving front. It has 20 high summits in PET-MAD, of which r²SCAN+rVV10 refined 1.", "barrier_meV_per_formula_unit": {"r²SCAN+rVV10": 65.3, "r²SCAN": 59.9, "PBEsol": 53.3, "LDA": 58.3, "HSE06": 62.7}, "r²SCAN+rVV10": {"barrier_eV_per_cell": 3.13, "barrier_over_the_lowest_uniform_one": 0.28, "columns_at_the_top": {"under a fifth of the way": 9, "on their way": 2, "over four fifths of the way": 13}}, "top": {"r²SCAN+rVV10": {"a_A": 3.218, "c_A": 4.972, "c_over_a": 1.545, "mean_u": 0.5178, "least_and_most_buckling_of_a_column_A": [-0.82, 0.72], "volume_per_cation_site_A3": 22.3, "by_element": {"Al": {"coordination": 3.9, "bond_A": 1.897, "bader_charge_e": 2.49}, "Sc": {"coordination": 4.1, "bond_A": 2.091, "bader_charge_e": 1.89}, "B": {"coordination": 2.8, "bond_A": 1.48, "bader_charge_e": 2.25}, "N": {"coordination": 2.6, "bond_A": 1.753, "bader_charge_e": -2.25}}, "mean_stress_in_the_plane_GPa": -0.5}, "gap_eV": {"r²SCAN+rVV10": 2.38, "HSE06": 3.28}}}, "changes": {"from": "Al0.67Sc0.33N with B on 16.7% of the cation sites, stress-free", "the barrier to uniform reversal by the layered hexagonal structure, in meV per formula unit": {"r²SCAN+rVV10": 38.2, "r²SCAN": 38.3, "PBEsol": 44.0, "LDA": 45.5, "HSE06": 37.5, "methods_agree_on_the_sign": "yes"}, "the barrier on the lowest free path found, in meV per formula unit": {"r²SCAN+rVV10": 7.6, "r²SCAN": 3.5, "PBEsol": 5.1, "LDA": 10.1, "HSE06": 3.7, "methods_agree_on_the_sign": "yes"}, "the polarisation that reverses by the layered hexagonal structure, in μC/cm²": {"r²SCAN+rVV10": -0.5, "r²SCAN": -0.5, "PBEsol": -0.9, "LDA": -1.0, "methods_agree_on_the_sign": "yes"}}, "r²SCAN+rVV10_structure_at_the_top_by_the_layered_hexagonal_structure": {"cell_A": [[9.654, 0.0, 0.0], [0.0, 11.148, 0.0], [0.0, 0.0, 9.201]], "fractional_positions": {"Al": "0.0001 0.0209 0.9612; 0.1661 0.2575 0.9821; 0.9946 0.1672 0.2184; 0.9972 0.0189 0.4868; 0.0007 0.1835 0.7267; 0.1573 0.9237 0.2281; 0.9871 0.4881 0.5103; 0.9721 0.6725 0.7190; 0.1598 0.9176 0.7176; 0.3253 0.1634 0.2190; 0.5081 0.4076 0.2350; 0.4958 0.2444 0.4758; 0.3441 0.4981 0.9807; 0.5099 0.7307 0.9736; 0.5134 0.9186 0.2227; 0.5273 0.7559 0.4809; 0.5197 0.9046 0.7307; 0.8239 0.2652 0.9305; 0.6731 0.1599 0.2412; 0.8360 0.2517 0.5034; 0.6666 0.1574 0.7128; 0.8409 0.9181 0.2544; 0.6852 0.5002 0.4912; 0.8285 0.9185 0.6989", "Sc": "0.1612 0.4187 0.2384; 0.0129 0.4856 0.9385; 0.1571 0.7554 0.9744; 0.1415 0.7478 0.4646; 0.3430 0.9894 0.9728; 0.5035 0.2566 0.9825; 0.3437 0.9984 0.4753; 0.3210 0.1671 0.7329; 0.5200 0.4231 0.7274; 0.3344 0.6717 0.2270; 0.3409 0.4947 0.4758; 0.3324 0.6674 0.7213; 0.6820 0.0018 0.9770; 0.8450 0.4194 0.2156; 0.8300 0.7537 0.9780; 0.6858 0.6657 0.2266", "B": "0.1581 0.2483 0.4786; 0.2032 0.3872 0.6787; 0.0008 0.6789 0.1969; 0.6747 0.0018 0.4797; 0.8168 0.4829 0.7711; 0.6592 0.5033 0.0012; 0.8272 0.6921 0.4771; 0.6782 0.6731 0.7551", "N": "0.9986 0.0084 0.2387; 0.1605 0.2376 0.2059; 0.0237 0.1864 0.4915; 0.1566 0.3890 0.5006; 0.0018 0.0114 0.7113; 0.1563 0.2851 0.7549; 0.9932 0.1867 0.9555; 0.1907 0.4169 0.0067; 0.0092 0.5466 0.2458; 0.1396 0.7547 0.2215; 0.9580 0.6603 0.5129; 0.1535 0.9235 0.4741; 0.9570 0.5034 0.7258; 0.1421 0.7518 0.7241; 0.9968 0.6543 0.9844; 0.1542 0.9330 0.9738; 0.3387 0.9954 0.2311; 0.4973 0.2416 0.2404; 0.3021 0.1881 0.4817; 0.5255 0.4103 0.4894; 0.3416 0.9766 0.7225; 0.5058 0.2442 0.7230; 0.3239 0.1664 0.9717; 0.5216 0.4384 0.9779; 0.3505 0.4929 0.2493; 0.5104 0.7590 0.2394; 0.3461 0.6821 0.4826; 0.5452 0.9238 0.4832; 0.3064 0.4787 0.7164; 0.5387 0.7328 0.7179; 0.3411 0.6605 0.9737; 0.5151 0.8890 0.9728; 0.6754 0.9975 0.2146; 0.8332 0.2419 0.2286; 0.6610 0.1435 0.4777; 0.8343 0.4100 0.4627; 0.6701 0.9989 0.7427; 0.8250 0.2478 0.7118; 0.6776 0.1788 0.9764; 0.7979 0.4364 0.9535; 0.6619 0.4902 0.2157; 0.8708 0.7540 0.2170; 0.6916 0.6667 0.4524; 0.8178 0.9481 0.4822; 0.6934 0.5364 0.7110; 0.8049 0.7512 0.7420; 0.6610 0.6359 0.9731; 0.8594 0.9247 0.9729"}}, "run_times": ["one route's r²SCAN+rVV10 relaxations and elastic bands in our DFT code, with starts and steps from PET-MAD (96 atoms): 734 s on 8 vCPUs (AMD EPYC).", "a search for paths with PET-MAD, and its r²SCAN+rVV10 saddles in our DFT code, 2 runs (96 atoms): 4,696 to 11,404 s each on 8 vCPUs (Intel Xeon).", "r²SCAN+rVV10 single points in our DFT code, with a search for lower electronic states and Bader charges (96 atoms): 1,405 s on 8 vCPUs (Intel Xeon).", "the phases, bands and saddle relaxed again in r²SCAN, in our DFT code, with steps from PET-MAD (96 atoms): 1,228 s on 8 vCPUs (Intel Xeon).", "r²SCAN single points in our DFT code, with a search for lower electronic states (96 atoms): 176 s on 8 vCPUs (AMD EPYC).", "the phases, bands and saddle relaxed again in PBEsol, in our DFT code, with steps from PET-MAD (96 atoms): 810 s on 8 vCPUs (Intel Xeon).", "PBEsol single points in our DFT code, with a search for lower electronic states (96 atoms): 102 s on 8 vCPUs (Intel Xeon).", "the phases, bands and saddle relaxed again in LDA, in our DFT code, with steps from PET-MAD (96 atoms): 661 s on 8 vCPUs (AMD EPYC).", "LDA single points in our DFT code, with a search for lower electronic states (96 atoms): 54 s on 8 vCPUs (Intel Xeon).", "HSE06 single points in our DFT code, with a search for lower electronic states (96 atoms): 27 s on one H100.", "r²SCAN+rVV10 single points in our DFT code, with a search for lower electronic states and Berry phases (96 atoms): 663 s on 8 vCPUs (AMD EPYC).", "r²SCAN single points in our DFT code, with a search for lower electronic states and Berry phases (96 atoms): 372 s on 8 vCPUs (AMD EPYC).", "PBEsol single points in our DFT code, with a search for lower electronic states and Berry phases (96 atoms): 150 s on 8 vCPUs (Intel Xeon).", "LDA single points in our DFT code, with a search for lower electronic states and Berry phases (96 atoms): 216 s on 8 vCPUs (Intel Xeon)."]}